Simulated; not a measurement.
{"formula": "Al2Si2O5(OH)4", "space_group": "Cc", "property": "effective masses", "method": {"name": "r²SCAN+rVV10 without spin–orbit coupling or phonons, as the bare bands' conductivity masses, averaged over each edge's carriers at 300 K", "program": "The DFT code and BoltzTraP2 26.3.1", "known_error": "We have no test on bands as narrow as its holes', whose masses depend strongly on the functional, and whose real carriers often hop as small polarons, while in our tests the electrons' masses of 12 semiconductors were 8% off HSE06's."}, "notes": ["The layers lie in the ab plane.", "A carrier's mass is the harmonic mean over directions.", "The distance to the next band is the least at one k-point, among the states within 0.1 eV of the edge.", "Values are capped at 50 mₑ. A heavier mass is only rough, and the interpolation's noise can make it far too light.", "Coordinates of k are in the reciprocal axes of the conventional cell.", "The remaining notes are on the crystal's structure and ground state.", "The gap in r²SCAN+rVV10 is typically 20 to 30% too narrow, by our tests."], "structure": {"cell": {"a": 5.14, "b": 8.928, "c": 14.252, "beta": 96.56}, "sites": [["Al", "4a", 0, 0.0846, 0], ["Al", "4a", 0.0053, 0.2503, 0.499], ["H", "4a", 0.1226, 0.2459, 0.8694], ["H", "4a", 0.1421, 0.0803, 0.3716], ["H", "4a", 0.1085, 0.4427, 0.3748], ["H", "4a", 0.4311, 0.1784, 0.574], ["Si", "4a", 0.4069, 0.1009, 0.1923], ["Si", "4a", 0.4194, 0.4296, 0.1932], ["O", "4a", 0.099, 0.0817, 0.4356], ["O", "4a", 0.1523, 0.4939, 0.2282], ["O", "4a", 0.1602, 0.0327, 0.2406], ["O", "4a", 0.173, 0.3913, 0.4317], ["O", "4a", 0.1742, 0.2262, 0.9353], ["O", "4a", 0.3374, 0.2719, 0.5755], ["O", "4a", 0.3422, 0.1108, 0.0799], ["O", "4a", 0.4114, 0.4209, 0.0805], ["O", "4a", 0.4651, 0.2642, 0.2402]], "relaxed_in": "r²SCAN+rVV10", "starting_structure": "a measured one from the Crystallography Open Database"}, "values": {"electron_mass_mₑ": 0.49, "electron_masses_by_direction_mₑ": {"at 32° from [10−1]": 0.5, "across that direction": 0.49}, "electron_mass_within_layers_mₑ": 0.5, "electron_density_of_states_mass_mₑ": 0.49, "effective_density_of_conduction_states_at_300_K_per_cm3": 8.5e+18, "conduction_bottom_at": "Γ", "distance_to_the_next_conduction_band_eV": 0.62, "hole_mass_mₑ": 6.0, "hole_masses_by_direction_mₑ": {"along a": 3.8, "along b": 4.2, "normal to the ab plane": "over 50"}, "hole_mass_within_layers_mₑ": 4.0, "hole_density_of_states_mass_mₑ": 11, "effective_density_of_valence_states_at_300_K_per_cm3": 9.8e+20, "valence_top_at": "zone-boundary point k = (0.5, 0.5, −0.5)", "distance_to_the_next_valence_band_eV": 0.0}, "ground_state": {"method": "r²SCAN+rVV10", "program": "dft", "energy_above_hull_meV_per_atom": 10, "magnetic_order": "none"}, "notes_on_the_results": {"notes": ["Holes, whose edge lies at the zone-boundary point k = (0.5, 0.5, −0.5): 3.82 mₑ along a, 4.16 along b and 450 normal to the ab plane, with a harmonic mean of 5.95. Within the layers the mass runs from 3.82 mₑ along a to 4.16 along b, with a harmonic mean of 3.98. Their density-of-states mass, with all bands and valleys, is 11.5 mₑ. At the edge's own wavevector, the next band lies 0.03 eV lower. Among the states within 0.1 eV of the edge, that vertical distance falls to zero."]}, "run_times": {"this_property": ["r²SCAN+rVV10 single point with band energies, 6 runs (34 atoms, 30 k-points): from 12 s (bands at 33 k-points) to 60 s (bands at 320 k-points) on 16 vCPUs (AMD EPYC), summing to 3.8 min.", "BoltzTraP2, band interpolation and Boltzmann transport (34 atoms, 8 bands, 477 irreducible k-points): 37 s on 4 vCPUs (AMD EPYC).", "Together these used 62 vCPU-minutes."]}}